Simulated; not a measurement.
{"formula": "Cu3NbS4", "space_group": "P-43m", "property": "the band gap in LAK, TASK, mTASK or HLE17, semilocal stand-ins for a hybrid", "method": {"name": "a meta-GGA made for gaps, starting from the crystal as relaxed in r²SCAN", "program": "VASP 6.6.1", "settings": {"functional": "LAK"}, "run_in": "LAK", "in_general": "Each meta-GGA is self-consistent on the ground state's structure and magnetic order, without spin–orbit coupling. Against measured gaps, our mean signed errors for s–p semiconductors and for insulators over 4.5 eV were: TASK +0.1 and −0.5 eV, mTASK +0.4 and +0.5, LAK −0.2 and −2.4, HLE17 −0.3 and −1.7, and r²SCAN −0.6 and −2.5. All were low for oxides with empty d shells, and TASK averaged −0.7 in oxides and fluorides. VASP gives the levels, and our own scripts find the band edges. Any check in GPAW calls Libxc through a wrapper of our own for LAK and HLE17, and makes some of its PAW files afresh."}, "structure": {"cell": {"a": 5.485}, "sites": [["Cu", "3c", 0, 0.5, 0.5], ["Nb", "1b", 0.5, 0.5, 0.5], ["S", "4e", 0.2568, 0.2568, 0.2568]], "relaxed_in": "r²SCAN", "starting_structure": "a measured one from the Crystallography Open Database"}, "values": {"band_gap_in_LAK_in_eV": 1.9, "excess_of_the_least_direct_gap_over_the_band_gap_in_LAK_in_eV": 0.41}, "notes_on_the_results": {"notes": ["Band gap in LAK, by VASP, on the structure that r²SCAN gave: 1.90 eV, indirect, from R to X. The least direct gap is 2.31 eV, at X.", "Band gap in r²SCAN itself, by our DFT code in the ground state: 1.83 eV, indirect, from R to X."]}, "run_times": {"this_calculation": ["VASP, LAK ground state and band-edge search (8 atoms, 54 k-points): 3.2 min on 16 vCPUs (Intel Xeon)."]}}